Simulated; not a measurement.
{"formula": "LaIrSi", "space_group": "P2_13", "property": "surface energy and work function", "of": {"face": "(1 0 0)", "termination": "Ir, with La at 0.41 Å beneath it as cut"}, "method": {"name": "r²SCAN on a slab", "program": "dft", "known_error": "In our r²SCAN tests, work functions were 0.2 eV too low on average and up to 0.7 (37 faces of 16 crystals), and five elements' mean surface energies within 21% of measurement; compounds' are untested."}, "notes": ["The surface stress is rough: in our test on one face of a metal, it went from 0.8 to 1.9 N/m with the mesh and the thickness.", "The cut breaks 14.6 La–Si (3.28 to 3.57 Å), 9.7 La–Ir (3.14 Å), 9.7 La–La (3.93 Å) and 4.9 Ir–Si (2.33 Å) bonds per nm², for the two new faces together.", "The slab is bare and stoichiometric. A learned potential (PET-OMat) chose its cut and starting positions, from which r²SCAN relaxed it. A reconstruction may have been missed, and no other thickness was tried.", "The values leave out spin–orbit coupling."], "caution": "The crystal's structure or ground state is in some doubt; see the notes after the results.", "values": {"surface_energy_J_per_m2": 1.58, "work_function_eV": 3.38, "tensile_surface_stress_averaged_over_directions_N_per_m": 0.8, "outer_atoms_move_out_from_slab_middle_A": {"Ir": -0.11}}, "structure": {"cell": {"a": 6.413}, "sites": [["La", "4a", 0.1114, 0.1114, 0.1114], ["Ir", "4a", 0.8245, 0.8245, 0.8245], ["Si", "4a", 0.4068, 0.4068, 0.4068]], "relaxed_in": "r²SCAN", "starting_structure": "a measured one from the Crystallography Open Database", "slab": {"atoms": 24, "thickness_A": 12.8, "surface_cell": {"a": 6.41, "b": 6.41, "gamma": 90.0}}}, "ground_state": {"method": "r²SCAN", "program": "dft", "energy_above_hull_meV_per_atom": 0, "magnetic_order": "none"}, "notes_on_the_results": {"notes": ["Another cut of this face gives 1.51 J/m².", "The remaining notes are on the crystal's structure and ground state.", "Learned potentials relaxed some other structures of this formula and put them higher, and DFT didn't calculate them, so one may still be lower."]}, "run_times": {"this_property": ["The learned potential PET-OMat, first guess at the structure, which DFT may not use (12 atoms): 8 s on 4 vCPUs (Intel Xeon).", "The learned potential PET-OMat, screening and relaxations of candidate slabs, 3 runs (at most 112 atoms): from 46 s (1 face) to 3.2 min (9 faces) on 16 vCPUs (Intel Xeon), summing to 5.4 min.", "r²SCAN relaxation in a fixed cell, 5 runs (cell with vacuum, 6 steps): from 49 s to 83 s (both of those: 24 atoms, 36 k-points) on 16 vCPUs, summing to 5.6 min.", "r²SCAN single point, 7 runs: from 29 s (12 atoms, 891 k-points) to 96 s (36 atoms, 54 k-points, cell with vacuum) on 16 vCPUs (AMD EPYC), summing to 6.1 min.", "r²SCAN single point (12 atoms, 648 k-points): 66 s on 4 vCPUs (AMD EPYC).", "Together these used 4.6 vCPU-hours.", "These runs were for 5 cuts of its faces together."]}}